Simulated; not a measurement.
{"formula": "TlMgPuO6", "space_group": "P4_2nm", "property": "band gap", "method": {"name": "HSE06, without phonons or spin–orbit coupling", "program": "dft", "known_error": "We have no test on such magnets, and in our tests on four magnetic dioxides of actinides HSE06 missed the measured gap by 0.3 eV on average."}, "notes": ["Whether the gap is direct is judged in the zone of the magnetic cell, which is twice as large as the crystal's primitive cell and folds its bands.", "Spin–orbit coupling, which is left out, splits a partly filled f shell, and may change this gap markedly.", "The remaining notes are on the crystal's structure and ground state.", "A partly filled 5f shell has several states in r²SCAN, and a calculation can end in one that is up to 0.1 eV per atom above the lowest, with another gap and another ranking of the magnetic orders.", "r²SCAN puts the filled 5f levels of plutonium too high and the empty ones too low, so the real gap may be much wider than r²SCAN's, as it was by 1.5 to 2 eV in our tests of three dioxides.", "r²SCAN can choose the wrong magnetic order, or give one to a crystal that really has none."], "caution": "The crystal's structure or ground state is in some doubt; see the notes after the results.", "values": {"band_gap_eV": 2.32, "gap_type": "direct", "least_direct_gap_eV": 2.32, "band_gap_with_spin_orbit_eV": null}, "structure": {"cell": {"a": 4.902, "c": 9.741}, "sites": [["Tl", "2a", 0, 0, 0], ["Mg", "2a", 0, 0, 0.3316], ["Pu", "2a", 0, 0, 0.6661], ["O", "4c", 0.183, 0.183, 0.5053], ["O", "4c", 0.2004, 0.2004, 0.8148], ["O", "4c", 0.2114, 0.2114, 0.174]], "relaxed_in": "r²SCAN", "starting_structure": "a calculated one from the Alexandria database"}, "ground_state": {"method": "r²SCAN", "program": "dft", "energy_above_hull_meV_per_atom": 86, "band_gap_eV": 1.19, "band_gap_with_spin_orbit_eV": 1.04, "magnetic_order": "antiferromagnetic"}, "notes_on_the_results": {"notes": ["HSE06 with spin–orbit coupling isn't set up here for magnets. The change that the coupling makes in r²SCAN would leave a gap of 2.18 eV, but what it does to this partly filled shell there needn't hold in HSE06.", "The remaining notes are on the crystal's structure and ground state.", "The ground state's moments on plutonium are the spins alone, without the orbital moments that spin–orbit coupling brings. The real moments on plutonium, and their order, may be quite different, or they may vanish.", "The ground state's band edges weren't searched for again with spin–orbit coupling, so its gap with that may be too wide."]}, "run_times": {"this_property": ["HSE06 single point with band energies, 2 runs (36 atoms, 45 k-points, bands at 7 k-points, spin-polarised): 31 to 32 min each on 32 vCPUs (Intel Xeon).", "PBEsol+U single point, 2 runs (36 atoms, 12 k-points, spin-polarised): 77 to 91 s each on 4 vCPUs (Intel Xeon).", "PBEsol+U search for the lowest filling of the orbitals (36 atoms, 12 k-points, spin-polarised, light settings): 1.8 min on 4 vCPUs (Intel Xeon).", "Together these used 34 vCPU-hours."]}}